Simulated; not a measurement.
{"formula": "VN", "space_group": "Fm-3m", "property": "sound and Debye temperature", "units": {"longitudinal speed of sound": "km/s", "transverse speed of sound": "km/s", "Debye temperature": "K"}, "notes": ["The starting structure is a measured one from the Crystallography Open Database, with 2 atoms in the primitive cell.", "The ground states with a U are in PBE+U (U = 2.4 eV on V).", "Each ground state has the lowest of a few collinear magnetic orders, which needn't be the real crystal's.", "A method without structure_from relaxed the crystal itself. Its time sums all of its runs on this crystal, with any search of magnetic orders. A method with structure_from starts from that ground state, whose runs its time leaves out, and so does one with relaxed_again_from, which then relaxes the crystal by its own method. Runs on elements and free atoms, which many crystals share, are mostly left out too. Machines differ, so like runs' times can differ severalfold. K-points are counted before symmetry."], "calculated": {"the local density approximation": [{"method": "LDA, from the elastic constants", "program": "our DFT code", "structure_from": "LDA", "calculation": "Christoffel's equation for sound", "values": {"longitudinal speed of sound": 9.66, "transverse speed of sound": 5.26, "Debye temperature": 855}, "vCPU_hours": 0.15, "longest_run": "Our DFT code, LDA relaxation in a fixed cell for the elastic constants (2 atoms, 28×28×28 k-mesh, 1 step): 22 s on 16 vCPUs (Intel Xeon)"}], "GGAs": [{"method": "AM05, from the elastic constants", "program": "VASP 6.6.1", "structure_from": "AM05", "calculation": "Christoffel's equation for sound", "values": {"longitudinal speed of sound": 9.48, "transverse speed of sound": 5.18, "Debye temperature": 838}}, {"method": "BLYP, from the elastic constants", "program": "our DFT code", "structure_from": "BLYP", "calculation": "Christoffel's equation for sound", "magnetic_order_of_its_ground_state": "antiferromagnetic", "values": {"longitudinal speed of sound": 8.61, "transverse speed of sound": 4.79, "Debye temperature": 759}, "vCPU_hours": 0.92, "longest_run": "Our DFT code, BLYP relaxation in a fixed cell for the elastic constants (4 atoms, 11,250 k-points, spin-polarised, 1 step): 76 s on 16 vCPUs (Intel Xeon)"}, {"method": "PBE, from the elastic constants", "program": "our DFT code", "structure_from": "PBE", "calculation": "Christoffel's equation for sound", "values": {"longitudinal speed of sound": 9.21, "transverse speed of sound": 5.02, "Debye temperature": 805}, "vCPU_hours": 0.16, "longest_run": "Our DFT code, PBE relaxation in a fixed cell for the elastic constants (2 atoms, 28×28×28 k-mesh, 1 step): 26 s on 16 vCPUs (Intel Xeon)"}, {"method": "PBEsol, from the elastic constants", "program": "our DFT code", "structure_from": "PBEsol", "calculation": "Christoffel's equation for sound", "values": {"longitudinal speed of sound": 9.48, "transverse speed of sound": 5.17, "Debye temperature": 835}, "vCPU_hours": 0.2, "longest_run": "Our DFT code, PBEsol relaxation in a fixed cell for the elastic constants (2 atoms, 28×28×28 k-mesh, 1 step): 22 s on 16 vCPUs (Intel Xeon)"}, {"method": "revPBE, from the elastic constants", "program": "our DFT code", "structure_from": "revPBE", "calculation": "Christoffel's equation for sound", "magnetic_order_of_its_ground_state": "antiferromagnetic", "values": {"longitudinal speed of sound": 8.77, "transverse speed of sound": 4.91, "Debye temperature": 783}, "vCPU_hours": 0.88, "longest_run": "Our DFT code, revPBE relaxation in a fixed cell for the elastic constants (4 atoms, 11,250 k-points, spin-polarised, 1 step): 69 s on 16 vCPUs (Intel Xeon)"}, {"method": "RPBE, from the elastic constants", "program": "our DFT code", "structure_from": "RPBE", "calculation": "Christoffel's equation for sound", "magnetic_order_of_its_ground_state": "antiferromagnetic", "values": {"longitudinal speed of sound": 8.7, "transverse speed of sound": 4.88, "Debye temperature": 776}, "vCPU_hours": 0.88, "longest_run": "Our DFT code, RPBE relaxation in a fixed cell for the elastic constants (4 atoms, 11,250 k-points, spin-polarised, 1 step): 60 s on 16 vCPUs (Intel Xeon)"}], "GGAs with dispersion forces": [{"method": "BEEF-vdW, from the elastic constants", "program": "VASP 6.6.1", "structure_from": "BEEF-vdW", "calculation": "Christoffel's equation for sound", "magnetic_order_of_its_ground_state": "antiferromagnetic", "values": {"longitudinal speed of sound": 8.72, "transverse speed of sound": 4.87, "Debye temperature": 777}}, {"method": "optB86b-vdW, from the elastic constants", "program": "VASP 6.6.1", "structure_from": "optB86b-vdW", "calculation": "Christoffel's equation for sound", "values": {"longitudinal speed of sound": 9.36, "transverse speed of sound": 5.11, "Debye temperature": 820}}, {"method": "optB88-vdW, from the elastic constants", "program": "VASP 6.6.1", "structure_from": "optB88-vdW", "calculation": "Christoffel's equation for sound", "values": {"longitudinal speed of sound": 9.27, "transverse speed of sound": 5.05, "Debye temperature": 809}}, {"method": "PBE+D3, from the elastic constants", "program": "our DFT code", "structure_from": "PBE+D3", "calculation": "Christoffel's equation for sound", "values": {"longitudinal speed of sound": 9.4, "transverse speed of sound": 5.15, "Debye temperature": 829}, "vCPU_hours": 0.062, "longest_run": "Our DFT code, PBE+D3 relaxation in a fixed cell for the elastic constants (2 atoms, 28×28×28 k-mesh, 1 step): 9 s on 16 vCPUs (Intel Xeon)"}, {"method": "rev-vdW-DF2, from the elastic constants", "program": "VASP 6.6.1", "structure_from": "rev-vdW-DF2", "calculation": "Christoffel's equation for sound", "values": {"longitudinal speed of sound": 9.34, "transverse speed of sound": 5.1, "Debye temperature": 819}}, {"method": "revPBE+D3, from the elastic constants", "program": "our DFT code", "structure_from": "revPBE+D3", "calculation": "Christoffel's equation for sound", "values": {"longitudinal speed of sound": 9.47, "transverse speed of sound": 5.21, "Debye temperature": 840}, "vCPU_hours": 0.031, "longest_run": "Our DFT code, revPBE+D3 relaxation in a fixed cell for the elastic constants (2 atoms, 28×28×28 k-mesh, 1 step): 4 s on 16 vCPUs (Intel Xeon)"}, {"method": "rVV10, from the elastic constants", "program": "VASP 6.6.1", "structure_from": "rVV10", "calculation": "Christoffel's equation for sound", "magnetic_order_of_its_ground_state": "antiferromagnetic", "values": {"longitudinal speed of sound": 8.79, "transverse speed of sound": 4.85, "Debye temperature": 771}}, {"method": "vdW-DF-cx, from the elastic constants", "program": "VASP 6.6.1", "structure_from": "vdW-DF-cx", "calculation": "Christoffel's equation for sound", "values": {"longitudinal speed of sound": 9.44, "transverse speed of sound": 5.15, "Debye temperature": 829}}, {"method": "vdW-DF2, from the elastic constants", "program": "VASP 6.6.1", "structure_from": "vdW-DF2", "calculation": "Christoffel's equation for sound", "magnetic_order_of_its_ground_state": "antiferromagnetic", "values": {"longitudinal speed of sound": 8.31, "transverse speed of sound": 4.55, "Debye temperature": 714}}, {"method": "vdW-DF3-opt2, from the elastic constants", "program": "VASP 6.6.1", "structure_from": "vdW-DF3-opt2", "calculation": "Christoffel's equation for sound", "values": {"longitudinal speed of sound": 9.37, "transverse speed of sound": 5.12, "Debye temperature": 822}}], "meta-GGAs": [{"method": "OFR2, from the elastic constants", "program": "VASP 6.6.1", "structure_from": "OFR2", "calculation": "Christoffel's equation for sound", "values": {"longitudinal speed of sound": 9.43, "transverse speed of sound": 5.14, "Debye temperature": 828}}, {"method": "revTPSS, from the elastic constants", "program": "VASP 6.6.1", "structure_from": "revTPSS", "calculation": "Christoffel's equation for sound", "magnetic_order_of_its_ground_state": "antiferromagnetic", "values": {"longitudinal speed of sound": 8.94, "transverse speed of sound": 4.96, "Debye temperature": 794}}], "functionals with a Hubbard U": [{"method": "PBE+U, from the elastic constants", "program": "our DFT code", "structure_from": "PBE+U", "calculation": "Christoffel's equation for sound", "magnetic_order_of_its_ground_state": "antiferromagnetic", "values": {"longitudinal speed of sound": 8.48, "transverse speed of sound": 4.99, "Debye temperature": 767}, "vCPU_hours": 0.35, "longest_run": "Our DFT code, PBE+U relaxation in a fixed cell for the elastic constants (4 atoms, 10,625 k-points, spin-polarised, 1 step): 26 s on 16 vCPUs (AMD EPYC)", "notes_on_the_results": {"notes": ["Its relaxed structure has space group I4/mmm."]}}], "hybrid functionals": [{"method": "B3LYP, from the polycrystal's moduli", "program": "our DFT code", "structure_from": "B3LYP", "calculation": "small strains in a hybrid", "magnetic_order_of_its_ground_state": "antiferromagnetic", "notes": ["Our DFT code strained the relaxed crystal in B3LYP. Its stresses aren't corrected for its coarse k-mesh, since we make no such correction for a magnetic insulator."], "values": {"Debye temperature": 872}, "vCPU_hours": 47, "longest_run": "Our DFT code, B3LYP relaxation in a fixed cell for the elastic constants (8 atoms, 147 k-points, spin-polarised, 6 steps): 2.7 h on 16 vCPUs (AMD EPYC)", "notes_on_the_results": {"notes": ["Its relaxed structure has space group I4/mmm."]}}, {"method": "HSE06+D3, from the polycrystal's moduli", "program": "our DFT code", "structure_from": "HSE06+D3", "calculation": "small strains in HSE06", "magnetic_order_of_its_ground_state": "antiferromagnetic", "notes": ["Our DFT code strained the relaxed crystal in HSE06+D3. Its stresses aren't corrected for its coarse k-mesh, since r²SCAN may not hold this insulator's state."], "values": {"Debye temperature": 933}, "vCPU_hours": 5.1, "longest_run": "Our DFT code, HSE06+D3 relaxation in a fixed cell for the elastic constants (8 atoms, 6×6×6 k-mesh, spin-polarised, 6 steps): 6.3 min on 16 vCPUs (AMD EPYC)"}, {"method": "HSE06, from the polycrystal's moduli", "program": "our DFT code", "structure_from": "HSE06", "calculation": "small strains in HSE06", "magnetic_order_of_its_ground_state": "antiferromagnetic", "notes": ["Our DFT code strained the relaxed crystal in HSE06. Its stresses aren't corrected for its coarse k-mesh, since we make no such correction for a magnetic insulator."], "values": {"Debye temperature": 908}, "vCPU_hours": 6.6, "longest_run": "Our DFT code, HSE06 relaxation in a fixed cell for the elastic constants (8 atoms, 147 k-points, spin-polarised, 7 steps): 11 min on 16 vCPUs (Intel Xeon)"}, {"method": "HSEsol, from the polycrystal's moduli", "program": "our DFT code", "structure_from": "HSEsol", "calculation": "small strains in a hybrid", "magnetic_order_of_its_ground_state": "antiferromagnetic", "caution": "Some of these results are doubtful; see the notes after them.", "values": {"Debye temperature": 915}, "vCPU_hours": 49, "longest_run": "Our DFT code, HSEsol relaxation in a fixed cell for the elastic constants (8 atoms, 147 k-points, spin-polarised, 6 steps): 2.9 h on 16 vCPUs (AMD EPYC)", "notes_on_the_results": {"notes": ["Our DFT code strained the relaxed crystal in HSEsol. Its stresses aren't corrected for its coarse k-mesh, since r²SCAN may not hold this insulator's state."]}}, {"method": "PBE0, from the polycrystal's moduli", "program": "our DFT code", "structure_from": "PBE0", "calculation": "small strains in a hybrid", "magnetic_order_of_its_ground_state": "antiferromagnetic", "notes": ["Our DFT code strained the relaxed crystal in PBE0. Its stresses aren't corrected for its coarse k-mesh, since r²SCAN may not hold this insulator's state."], "values": {"Debye temperature": 911}, "vCPU_hours": 72, "longest_run": "Our DFT code, PBE0 relaxation in a fixed cell for the elastic constants (8 atoms, 147 k-points, spin-polarised, 5 steps): 4.3 h on 16 vCPUs (Intel Xeon)"}, {"method": "r²SCAN0, from the polycrystal's moduli", "program": "our DFT code", "structure_from": "r²SCAN0", "calculation": "small strains in a hybrid", "magnetic_order_of_its_ground_state": "antiferromagnetic", "notes": ["Our DFT code strained the relaxed crystal in r²SCAN0. Its stresses aren't corrected for its coarse k-mesh, since we make no such correction for a magnetic insulator."], "values": {"Debye temperature": 941}, "vCPU_hours": 37, "longest_run": "Our DFT code, r²SCAN0 relaxation in a fixed cell for the elastic constants (8 atoms, 147 k-points, spin-polarised, 4 steps): 2.0 h on 16 vCPUs (AMD EPYC)"}, {"method": "r²SCANh, from the polycrystal's moduli", "program": "our DFT code", "structure_from": "r²SCANh", "calculation": "small strains in a hybrid", "magnetic_order_of_its_ground_state": "antiferromagnetic", "notes": ["Our DFT code strained the relaxed crystal in r²SCANh. Its stresses aren't corrected for its coarse k-mesh, since r²SCAN may not hold this insulator's state."], "values": {"Debye temperature": 871}, "vCPU_hours": 56, "longest_run": "Our DFT code, r²SCANh relaxation in a fixed cell for the elastic constants (8 atoms, 147 k-points, spin-polarised, 8 steps): 2.9 h on 16 vCPUs (AMD EPYC)", "notes_on_the_results": {"notes": ["Its relaxed structure has space group I4/mmm."]}}]}, "without_a_value": [{"methods": ["Christoffel's equation for sound, on r²SCAN in our DFT code"], "why": "It ran, and gave no value of this that we count. Its report says: Sound, from the elastic constants by our DFT code's r²SCAN: not settled. A strained cell lies 0.6 meV per atom lower than it would if its stress were linear in the strain, so the stresses give no reliable elastic constants. That can happen where a strain lets an open shell's orbitals or spins settle into another state, or where the crystal is near an instability."}, {"methods": ["Christoffel's equation for sound, on r²SCAN+rVV10 in our DFT code"], "why": "It ran, and gave no value of this that we count. Its report says: Sound, from the elastic constants by our DFT code's r²SCAN+rVV10: not settled. A strained cell lies 0.6 meV per atom lower than it would if its stress were linear in the strain, so the stresses give no reliable elastic constants. That can happen where a strain lets an open shell's orbitals or spins settle into another state, or where the crystal is near an instability."}, {"methods": ["Christoffel's equation for sound, on r²SCAN+D3 in our DFT code"], "why": "It ran, and gave no value of this that we count. Its report says: Sound, from the elastic constants by our DFT code's r²SCAN+D3: not settled. A strained cell lies 0.6 meV per atom lower than it would if its stress were linear in the strain, so the stresses give no reliable elastic constants. That can happen where a strain lets an open shell's orbitals or spins settle into another state, or where the crystal is near an instability."}, {"methods": ["Christoffel's equation for sound, on r²SCAN+D4 in our DFT code"], "why": "It ran, and gave no value of this that we count. Its report says: Sound, from the elastic constants by our DFT code's r²SCAN+D4: not settled. A strained cell lies 0.6 meV per atom lower than it would if its stress were linear in the strain, so the stresses give no reliable elastic constants. That can happen where a strain lets an open shell's orbitals or spins settle into another state, or where the crystal is near an instability."}, {"methods": ["Christoffel's equation for sound, on LAK in VASP"], "why": "It ran, and gave no value of this that we count. Its report says: Sound, from the elastic constants by VASP's LAK: not settled. The energy jumps in a strained cell, as it does where the electrons end in another state, so the stresses give no reliable elastic constants."}, {"methods": ["Christoffel's equation for sound, on r²SCAN in VASP"], "why": "It ran, and gave no value of this that we count. Its report says: Sound, from the elastic constants by VASP's r²SCAN: not settled. A strained cell lies 1.0 meV per atom lower than it would if its stress were linear in the strain, so the stresses give no reliable elastic constants. That can happen where a strain lets an open shell's orbitals or spins settle into another state, or where the crystal is near an instability."}, {"methods": ["Christoffel's equation for sound, on SCAN in VASP"], "why": "It ran, and gave no value of this that we count. Its report says: Sound, from the elastic constants by VASP's SCAN: not settled. A strained cell lies 2.4 meV per atom lower than it would if its stress were linear in the strain, so the stresses give no reliable elastic constants. That can happen where a strain lets an open shell's orbitals or spins settle into another state, or where the crystal is near an instability."}, {"methods": ["Christoffel's equation for sound, on MS2 in VASP"], "why": "It ran, and gave no value of this that we count. Its report says: Sound, from the elastic constants by VASP's MS2: not settled. A strained cell lies 2.7 meV per atom lower than it would if its stress were linear in the strain, so the stresses give no reliable elastic constants. That can happen where a strain lets an open shell's orbitals or spins settle into another state, or where the crystal is near an instability."}]}